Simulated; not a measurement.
{"formula": "KTlPu2Br8", "space_group": "P2/m", "property": "altermagnetism and spin splitting", "method": {"name": "r²SCAN+U (U = 1 eV on Pu)", "program": "dft", "known_error": "Its classing of a given order agreed with a second analysis for all 137 antiferromagnets in our tests, so it is as sure as the calculated order and structure."}, "notes": ["These values belong to the calculated collinear order, which may well not be the real one, and another order would have others.", "The values leave out spin–orbit coupling.", "The remaining notes are on the crystal's structure and ground state.", "The moments on plutonium are the spins alone, without the orbital moment, which opposes the spin and is usually as large or larger. The real moments on plutonium, and their order, may be quite different, or they may vanish. With five 5f electrons plutonium's real moment is about 1 μB at most, and with six it is zero, so a larger spin here doesn't mean a larger real moment.", "With spin–orbit coupling a gap in r²SCAN+U is usually too narrow, so it needn't be nearer the real one than the gap without.", "r²SCAN+U can choose the wrong magnetic order, or give one to a crystal that really has none."], "caution": "The crystal's structure or ground state is in some doubt; see the notes after the results.", "structure": {"cell": {"a": 6.95, "b": 9.002, "c": 7.54, "beta": 91.85}, "sites": [["K", "1a", 0, 0, 0], ["Tl", "1b", 0, 0.5, 0], ["Pu", "2l", 0.5, 0.2497, 0.5], ["Br", "2m", 0.2709, 0, 0.632], ["Br", "2n", 0.2704, 0.5, 0.6292], ["Br", "4o", 0.2761, 0.2479, 0.1814]], "relaxed_in": "r²SCAN+U (U = 1 eV on Pu)", "starting_structure": "a calculated one from the Alexandria database"}, "values": {"is_altermagnet": false, "largest_spin_moment_within_a_sphere_μB": 4.79}, "ground_state": {"method": "r²SCAN+U", "program": "dft", "energy_above_hull_meV_per_atom": 55, "magnetic_order": "antiferromagnetic", "kind_of_order_is_decided_in_this_method": false}, "notes_on_the_results": {"notes": ["In the calculated order, spins are opposed in all of the Pu–Pu pairs at 4.50 Å. The real crystal's pattern can be another.", "It isn't an altermagnet, since an inversion takes one spin's atoms to the other's, which makes the two spins' bands the same at every k-point. None of the orders that were searched is one.", "The remaining notes are on the crystal's structure and ground state.", "The magnetic order is undecided, since the lowest states are too close to rank with confidence.", "The gap depends on the order: in r²SCAN+U and on the same k-points, another state, with a net moment of 10.0 μB per formula unit, has a gap that is 0.25 eV narrower."]}}